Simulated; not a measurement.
{"material": "amorphous SiO₂/largely crystalline HfO₂ with an oxide layer of 75% Ga and 25% Ti", "family": "dipole layers between amorphous silica and largely crystalline hafnia", "design": {"dopant": "Ga", "codopant": "Ti", "share": 25}, "added_cations_1e14_per_cm2": {"Ga": 5.44, "Ti": 1.81}, "method": "Learned potentials made this structure. NEP89 quenched the two films, and PET-MAD relaxed them, and then, with every mass set to 25 u, melted the middle of the stack at 5000 K, held it at 3200 K for 4.5 ps, cooled it to 1400 K in 9 ps and then to 100 K, and relaxed it. r²SCAN at 500 eV (PAW, Γ point, dipole correction) then relaxed it for up to 12 steps, towards 0.12 eV/Å. Atoms tagged 0 stayed where the potentials put them, and those tagged 2 moved as one body. The undoped stacks' and crystalline oxides' values were calculated beforehand in the DFT code, with the same PAW files. A threshold shift is the vacuum step of a blank, which is the same stack with a layer of HfO₂, less this stack's.", "check_against_measurements": "This method missed its check: for six elements, differences between mean shifts were 0.32 V off, where 0.25 was allowed and predicting no change gives 0.44. That supports a large change's direction, and not its size. The other quantities are unchecked. No measured shift was compared for Ga. Measured with Ti alone, in other stacks: about +0.25 V for 1 nm of its oxide (Maeng et al., Applied Physics Letters 96, 082905, 2010).", "limits": "There is no silicon channel, gate metal or fixed charge, and the layer was put at the interface by hand. The potentials have no explicit long-range electrostatics. PET-MAD's energies favour large dipoles more than r²SCAN's do, so it probably exaggerates differences between layers. The slab's free faces can set its gap. The melt's height is fixed by an assumed volume for each oxide, which the added thickness mostly repeats.", "note": "This is one small glass. Its step scatters from glass to glass by 0.6 to 1.2 V, depending on the layer, so only the mean of many is a prediction. A state's shares are as the DFT code divides it among the atoms, and another division would give other shares.", "zero_of_the_shifts": "The blank only adds HfO₂ to HfO₂, which should shift nothing, yet its vacuum step lies 0.26 ± 0.05 V from that of the stack with no layer, for an unknown cause. So the zero of these shifts is unsure by about that much, and those from the blank were mostly more negative than the measured ones.", "threshold_shift_of_all_cells_V": {"mean": 0.077, "standard_error": 0.066, "cells": 128, "mean_from_the_stack_with_no_layer": 0.342}, "r2SCAN": {"vacuum_step_hafnia_less_silica_eV": -2.174, "slab_gap_eV": 2.892, "highest_filled_state_shares": {"O": 0.94, "Si": 0.0, "Hf": 0.0, "Ga": 0.05, "Ti": 0.0}, "lowest_empty_state_shares": {"O": 0.19, "Si": 0.0, "Hf": 0.02, "Ga": 0.01, "Ti": 0.78}, "threshold_shift_V": 0.251, "largest_force_left_eV_per_angstrom": 0.071, "dopants": {"Ga": {"effective_coordination_number": 3.99, "oxygen_bond_angstrom": 1.859, "share_of_its_oxygens_on_Si": 0.3, "share_of_its_oxygens_on_Hf": 0.6}, "Ti": {"effective_coordination_number": 4.88, "oxygen_bond_angstrom": 1.912, "share_of_its_oxygens_on_Si": 0.3, "share_of_its_oxygens_on_Hf": 0.6}}, "Si_O_Si_bridges": 42, "oxygens_on_one_Si": 12, "O_O_bonds": 0}, "structure_from_the_learned_potentials": {"cell_angstrom": [10.5, 10.5, 28.0], "elements": "O O O O O Si O Si O O O O Si O Si O Si O Si O O O O Si O Si Si Si O Si O O O Si O Si Si O Si Si O O Si O O Si O Si O O O O O O O Si Si O O O O Si O O O O O O Si O O Si O O O O Hf O Hf Hf Hf Hf O O O O O O O Hf O O O O O O Hf O Hf Hf O O O O O O Hf O O O O Hf O Hf O O O Hf O Hf O O O O Hf O O O O O Hf Hf Hf O O Hf Hf O O Hf O Hf Hf Hf Ga O O O O Ga O Ga Ti Ga Ti O O O Ga O O O O Ga O", "tags": "111010001010100110011111111010010001111111010010001100111010000001000010112111222221212221211121221211112122112121212222221122122212111112112112111111111111111111111", "positions_angstrom": [[3.552, 2.209, 9.738], [2.516, 7.86, 9.801], [6.085, 5.876, 11.424], [7.817, 4.798, 7.799], [1.842, 4.204, 11.001], [1.522, 1.25, 6.048], [5.402, 3.393, 7.542], [4.64, 0.647, 6.18], [7.269, 8.919, 14.437], [2.52, 8.545, 5.228], [4.359, 4.908, 9.501], [1.077, 5.396, 6.529], [4.172, 0.77, 9.192], [9.558, 6.74, 7.76], [8.636, 4.002, 6.643], [9.625, 0.883, 9.255], [2.344, 7.392, 11.343], [3.071, 0.876, 5.934], [10.462, 2.067, 8.402], [7.113, 7.78, 17.348], [2.621, 8.374, 12.596], [7.607, 6.783, 9.548], [2.506, 1.863, 12.163], [7.509, 3.9, 15.998], [9.807, 1.095, 12.08], [9.991, 7.954, 11.924], [0.177, 7.421, 14.859], [1.106, 8.886, 5.946], [8.551, 7.186, 11.938], [4.436, 5.568, 5.547], [0.708, 10.421, 5.486], [0.481, 2.895, 9.634], [4.964, 9.688, 5.546], [10.241, 6.297, 6.341], [1.336, 2.779, 5.443], [6.254, 10.141, 11.334], [4.617, 5.248, 11.064], [7.696, 0.174, 10.858], [2.992, 2.984, 11.113], [9.304, 0.283, 10.76], [3.478, 6.265, 11.563], [9.755, 5.147, 9.73], [2.011, 4.146, 6.075], [9.933, 9.265, 10.979], [1.316, 8.785, 7.572], [4.153, 4.334, 8.027], [4.316, 3.79, 11.727], [5.995, 3.208, 6.018], [0.04, 7.7, 5.563], [4.352, 5.691, 7.168], [9.837, 8.402, 15.912], [10.406, 8.407, 13.526], [7.597, 3.036, 5.912], [9.241, 5.176, 5.674], [2.917, 10.271, 9.03], [0.206, 4.134, 10.622], [7.138, 7.098, 11.078], [9.753, 3.099, 7.384], [6.327, 8.492, 11.276], [5.626, 4.54, 5.153], [3.855, 8.33, 7.467], [4.02, 8.399, 5.838], [4.667, 7.1, 5.101], [5.421, 1.825, 5.414], [1.115, 1.322, 7.594], [5.178, 0.168, 10.272], [2.792, 3.655, 7.428], [5.012, 0.698, 7.764], [2.661, 8.774, 8.49], [3.067, 4.83, 5.033], [5.749, 0.224, 12.764], [8.626, 5.834, 8.729], [5.787, 5.49, 19.29], [4.249, 5.267, 17.21], [2.25, 1.993, 22.965], [0.501, 5.451, 17.283], [3.894, 9.244, 18.822], [7.348, 2.536, 13.224], [7.5, 8.391, 22.538], [2.248, 5.804, 21.443], [0.5, 8.392, 22.541], [0.5, 3.14, 22.54], [7.5, 6.918, 21.15], [7.479, 5.067, 17.108], [0.499, 9.642, 20.956], [7.486, 2.502, 16.956], [0.5, 1.669, 21.151], [5.751, 7.246, 22.964], [0.5, 4.392, 20.958], [5.608, 1.388, 17.429], [9.248, 9.685, 22.912], [5.665, 8.247, 19.342], [9.205, 2.922, 18.827], [10.361, 5.892, 14.656], [9.249, 1.993, 22.964], [9.314, 0.373, 19.237], [4.0, 8.39, 22.542], [7.499, 1.668, 21.15], [9.281, 2.581, 13.314], [5.749, 5.804, 21.442], [2.0, 0.914, 15.244], [2.214, 2.965, 18.959], [9.232, 5.356, 19.396], [4.224, 9.104, 14.947], [2.249, 7.244, 22.967], [9.236, 8.267, 19.014], [5.749, 0.555, 21.44], [9.25, 7.244, 22.966], [4.132, 6.125, 14.478], [2.177, 0.237, 19.263], [3.998, 4.39, 20.959], [0.331, 9.323, 18.94], [7.499, 9.641, 20.955], [2.405, 6.476, 17.356], [3.998, 9.64, 20.957], [9.523, 1.008, 15.161], [2.247, 9.686, 22.915], [2.249, 0.555, 21.441], [0.5, 6.919, 21.152], [9.25, 0.556, 21.439], [5.749, 1.995, 22.965], [5.749, 4.436, 22.917], [2.374, 5.521, 19.17], [0.477, 2.742, 17.059], [7.499, 3.14, 22.541], [4.0, 1.668, 21.152], [5.806, 2.952, 18.883], [3.999, 6.917, 21.154], [7.497, 4.391, 20.958], [2.246, 4.435, 22.918], [7.571, 4.169, 18.903], [9.25, 5.805, 21.442], [7.45, 9.195, 18.914], [6.085, 3.928, 15.221], [1.927, 8.174, 18.496], [0.407, 10.234, 15.157], [4.044, 3.998, 18.835], [9.249, 4.434, 22.914], [3.91, 0.134, 17.4], [9.25, 1.41, 17.429], [5.75, 9.686, 22.914], [0.384, 4.169, 18.827], [2.266, 1.461, 17.543], [4.0, 3.14, 22.542], [5.726, 9.864, 14.397], [0.736, 6.99, 11.486], [9.833, 3.874, 11.947], [4.08, 7.694, 17.473], [7.812, 10.316, 17.177], [7.946, 8.723, 16.029], [3.961, 2.623, 17.172], [5.771, 2.301, 14.042], [0.429, 4.342, 15.592], [3.353, 7.801, 14.166], [4.134, 4.616, 15.351], [0.478, 0.035, 17.187], [0.755, 3.133, 14.228], [5.77, 1.004, 15.392], [2.358, 2.202, 13.922], [8.916, 3.784, 15.205], [2.278, 4.73, 15.728], [5.837, 0.257, 19.146], [1.725, 7.673, 15.392], [5.658, 6.844, 18.005], [3.991, 2.992, 14.293]]}, "structure_after_r2SCAN": {"cell_angstrom": [10.5, 10.5, 28.0], "elements": "O O O O O Si O Si O O O O Si O Si O Si O Si O O O O Si O Si Si Si O Si O O O Si O Si Si O Si Si O O Si O O Si O Si O O O O O O O Si Si O O O O Si O O O O O O Si O O Si O O O O Hf O Hf Hf Hf Hf O O O O O O O Hf O O O O O O Hf O Hf Hf O O O O O O Hf O O O O Hf O Hf O O O Hf O Hf O O O O Hf O O O O O Hf Hf Hf O O Hf Hf O O Hf O Hf Hf Hf Ga O O O O Ga O Ga Ti Ga Ti O O O Ga O O O O Ga O", "tags": "111010001010100110011111111010010001111111010010001100111010000001000010112111222221212221211121221211112122112121212222221122122212111112112112111111111111111111111", "positions_angstrom": [[3.588, 2.251, 9.635], [2.524, 7.81, 9.756], [6.089, 5.874, 11.425], [7.817, 4.798, 7.799], [1.866, 4.232, 10.941], [1.522, 1.25, 6.048], [5.402, 3.393, 7.542], [4.64, 0.647, 6.18], [7.457, 8.893, 14.157], [2.52, 8.545, 5.228], [4.367, 4.933, 9.49], [1.077, 5.396, 6.529], [4.171, 0.778, 9.164], [9.558, 6.74, 7.76], [8.636, 4.002, 6.643], [9.626, 0.881, 9.226], [2.345, 7.362, 11.287], [3.071, 0.876, 5.934], [10.462, 2.067, 8.402], [7.112, 7.645, 17.027], [2.614, 8.37, 12.52], [7.593, 6.785, 9.527], [2.5, 1.798, 11.954], [7.53, 3.773, 15.756], [9.918, 0.951, 12.024], [10.001, 7.891, 11.812], [0.266, 7.298, 14.682], [1.106, 8.886, 5.946], [8.555, 7.149, 11.892], [4.436, 5.568, 5.547], [0.708, 10.421, 5.486], [0.515, 2.891, 9.614], [4.964, 9.688, 5.546], [10.241, 6.297, 6.341], [1.336, 2.779, 5.443], [6.281, 10.139, 11.257], [4.63, 5.242, 11.051], [7.742, 0.134, 10.83], [2.996, 2.995, 11.005], [9.349, 0.208, 10.694], [3.49, 6.257, 11.558], [9.752, 5.148, 9.721], [2.011, 4.146, 6.075], [9.945, 9.171, 10.836], [1.316, 8.785, 7.572], [4.153, 4.334, 8.027], [4.318, 3.77, 11.676], [5.995, 3.208, 6.018], [0.04, 7.7, 5.563], [4.352, 5.691, 7.168], [9.931, 8.247, 15.755], [10.457, 8.356, 13.395], [7.597, 3.036, 5.912], [9.241, 5.176, 5.674], [2.926, 10.258, 9.065], [0.226, 4.139, 10.582], [7.132, 7.091, 11.053], [9.753, 3.099, 7.384], [6.323, 8.491, 11.245], [5.626, 4.54, 5.153], [3.855, 8.33, 7.467], [4.02, 8.399, 5.838], [4.667, 7.1, 5.101], [5.421, 1.825, 5.414], [1.115, 1.322, 7.594], [5.211, 0.206, 10.228], [2.792, 3.655, 7.428], [5.012, 0.698, 7.764], [2.661, 8.774, 8.49], [3.067, 4.83, 5.033], [5.748, 0.235, 12.687], [8.626, 5.834, 8.729], [5.828, 5.32, 19.026], [4.345, 5.087, 16.942], [2.293, 1.787, 22.684], [0.52, 5.296, 17.028], [3.875, 9.016, 18.545], [7.398, 2.412, 13.042], [7.543, 8.184, 22.257], [2.291, 5.598, 21.162], [0.542, 8.185, 22.26], [0.543, 2.934, 22.259], [7.543, 6.711, 20.869], [7.466, 4.945, 16.861], [0.542, 9.436, 20.675], [7.53, 2.394, 16.736], [0.543, 1.463, 20.87], [5.793, 7.039, 22.683], [0.543, 4.186, 20.677], [5.646, 1.23, 17.222], [9.29, 9.478, 22.631], [5.68, 8.064, 19.042], [9.244, 2.742, 18.592], [10.437, 5.787, 14.399], [9.291, 1.787, 22.683], [9.379, 0.196, 18.978], [4.043, 8.184, 22.26], [7.541, 1.462, 20.869], [9.31, 2.468, 13.192], [5.792, 5.598, 21.161], [2.035, 0.71, 14.981], [2.249, 2.764, 18.729], [9.273, 5.171, 19.116], [4.427, 8.86, 14.788], [2.292, 7.038, 22.686], [9.248, 8.088, 18.743], [5.791, 0.349, 21.159], [9.292, 7.037, 22.685], [4.2, 5.962, 14.242], [2.194, 0.03, 18.997], [4.04, 4.184, 20.678], [0.343, 9.135, 18.645], [7.542, 9.435, 20.674], [2.463, 6.286, 17.075], [4.04, 9.434, 20.676], [9.546, 0.928, 14.942], [2.29, 9.479, 22.634], [2.291, 0.349, 21.16], [0.542, 6.712, 20.87], [9.292, 0.349, 21.158], [5.792, 1.788, 22.684], [5.791, 4.23, 22.636], [2.426, 5.319, 18.885], [0.528, 2.594, 16.83], [7.542, 2.934, 22.26], [4.042, 1.462, 20.87], [5.84, 2.784, 18.647], [4.042, 6.71, 20.873], [7.54, 4.185, 20.676], [2.289, 4.229, 22.636], [7.611, 3.993, 18.63], [9.292, 5.598, 21.161], [7.458, 9.013, 18.636], [6.122, 3.772, 14.967], [1.956, 7.984, 18.227], [0.397, 10.12, 14.875], [4.077, 3.815, 18.568], [9.292, 4.227, 22.633], [3.963, -0.044, 17.19], [9.292, 1.26, 17.184], [5.793, 9.48, 22.633], [0.425, 3.985, 18.559], [2.296, 1.279, 17.311], [4.042, 2.933, 22.261], [5.855, 9.731, 14.255], [0.748, 6.919, 11.413], [9.856, 3.82, 11.887], [4.108, 7.493, 17.193], [7.891, 10.153, 16.918], [8.043, 8.573, 15.779], [3.985, 2.442, 16.941], [5.796, 2.064, 13.776], [0.478, 4.24, 15.364], [3.442, 7.657, 13.989], [4.209, 4.446, 15.095], [0.509, -0.116, 16.914], [0.828, 3.003, 14.051], [5.857, 0.861, 15.224], [2.393, 2.037, 13.724], [8.969, 3.691, 15.018], [2.343, 4.601, 15.521], [5.957, 0.1, 18.904], [1.819, 7.5, 15.196], [5.706, 6.639, 17.694], [4.033, 2.771, 14.117]]}, "run_times": ["melt and quench of 2 cells with the learned potential PET-MAD, 64 runs (165 atoms): 2,139 to 5,651 s each on 4 vCPUs (AMD EPYC, Intel Xeon).", "r²SCAN relaxation, 128 runs (165 atoms): 107 to 778 s each on 16 vCPUs (AMD EPYC, Intel Xeon).", "HSE06 single point, 4 runs (165 atoms): 545 to 797 s each on 16 vCPUs (AMD EPYC)."]}